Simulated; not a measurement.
{"formula": "CaCo2GeN", "space_group": "Cmcm", "property": "magnetic ground state among collinear orders", "method": {"name": "r²SCAN", "program": "dft", "known_error": "On metals of V to Ni other than oxides and halides in our tests, it told rightly whether a magnet has a net moment or is an antiferromagnet in 82 of 96, made strong magnets' net moments 14% too large on average, and gave moments to 13 of 22 that have no magnetic order. Its competing phases and elements may have used any of our builds. Put on one zero, their energies agreed within 0.13 meV per atom in nine of ten, but about one magnetic run in fifty ended in another state."}, "notes": ["The moments are spins alone, and a site's is that within a sphere whose radius is about 0.4 of its atom's shortest bond.", "Plain r²SCAN's moments in the antiferromagnetic metals that we tested were about right where the measured ones are large, but 1 to 2 μB too high where those are about 2 μB or less. Plain r²SCAN also gives moments, small or large, to many metals that have no magnetic order."], "caution": "Some of these results are doubtful; see the notes after them.", "values": {"magnetic_order": "antiferromagnetic", "kind_of_order_is_decided_in_this_method": true, "net_moment_μB_per_formula_unit": 0.0, "site_moments_μB": {"Co": [1.03, -1.03]}, "list_of_orders": [{"order": "the ground state's order (spins opposed in all of the Co–Co pairs at 2.63 Å, none at 2.81 Å and all at 3.43 Å)", "energy_meV_per_magnetic_atom": -43}, {"order": "spins opposed in none of the Co–Co pairs at 2.63 Å, half at 2.81 Å and all at 3.43 Å", "energy_meV_per_magnetic_atom": -34}, {"order": "spins opposed in none of the Co–Co pairs at 2.63 Å, none at 2.81 Å and all at 3.43 Å", "energy_meV_per_magnetic_atom": -30}, {"order": "spins opposed in all of the Co–Co pairs at 2.63 Å, half at 2.81 Å and all at 3.43 Å (0.7 μB on Co)", "energy_meV_per_magnetic_atom": -11.1}, {"order": "no moments", "energy_meV_per_magnetic_atom": 0}]}, "structure": {"cell": {"a": 3.701, "b": 10.757, "c": 6.786}, "sites": [["Ca", "4c", 0, 0.4541, 0.25], ["Co", "8f", 0, 0.1582, 0.0548], ["Ge", "4c", 0, 0.7304, 0.25], ["N", "4a", 0, 0, 0]], "relaxed_in": "r²SCAN", "starting_structure": "a calculated one from the Alexandria database"}, "ground_state": {"method": "r²SCAN", "program": "dft", "energy_above_hull_meV_per_atom": 0}, "notes_on_the_results": {"notes": ["By their coarse meshes of k-points, the list's energies can be several meV off.", "Spins are opposed in all of the Co–Co pairs at 2.65 Å and in none at 2.81 Å. The pairs that N bridges at over 140° are Co–N–Co at 3.48 Å (180°), all opposed.", "This is the lowest state found from 15 collinear starts. The list's distances and energies, per Co, are from rougher runs with fewer k-points, on the structure relaxed from parallel spins. With the two compared states relaxed and with the full k-points, this state lies 53 meV per Co below the state without moments. The list leaves out further states, from −6.0 up."]}}